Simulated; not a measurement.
{"formula": "Hf2FeRh", "space_group": "Fm-3m", "property": "optical response and colour of a metal", "method": {"name": "r²SCAN", "program": "dft", "known_error": "In our tests on 21 metals, its reflectance near 633 nm missed the measured one by 4 percentage points in the median, but by 19 to 28 in copper, TiN and AuAl₂, and in an earlier test by 38 in VN."}, "notes": ["The spectrum is that of independent particles, without local fields or spin–orbit coupling. The free electrons' damping isn't calculated, but taken as 0.1 eV. The transitions between bands are smeared by 0.1 eV, and their lifetimes, which would smooth peaks and dips, are left out.", "A reflectance is a flat surface's at normal incidence, and the colour is that of its mirror reflection in daylight. They and ε are means over polarisations. The film is free-standing and has that mean ε, and the sunlight is AM1.5G. The sphere is far smaller than the wavelength, and a value for a range is a mean over photon energy. The dip is the lowest clear local minimum from 390 to 750 nm, and its place is only rough.", "These are the figures of the magnetic order that is given, and can change much with that order. The plasma energy and colour can be far off if the moments are false. Its magnetic order, with its orbitals, has less symmetry than the structure, and so adds to any difference between polarisations. Domains, or warmth, would average that part out.", "The lowest plasmon is taken as the first energy at which ε₁ rises through zero with an ε₂ under 2, or under 5 if that zero is sharp. The strongest peak of energy loss can lie far higher. Over 8 eV ε₁ often grazes zero, so the plasmon can be many eV wide, and another zero could have counted. Its energy hasn't been tested against measurement.", "The remaining notes are on the crystal's structure and ground state.", "r²SCAN puts the magnetic metals Cr, Fe and Co too low in energy beside many of their compounds, so one that has been made can seem unstable, most of all where that element is among its competing phases.", "r²SCAN can give a metal moments that are too large, or that the real one lacks, and can choose the wrong order."], "caution": "The crystal's structure or ground state is in some doubt; see the notes after the results.", "values": {"unscreened_plasma_energy_of_free_electrons_eV": 4.36, "lowest_plasmon_eV": 13.2, "interband_onset_eV": null, "reflectance_percent": {"450 nm": 47, "550 nm": 54, "633 nm": 53, "650 nm": 52}, "permittivity_at_633_nm": {"ε1": 4.4, "ε2": 23}, "dip_in_reflectance": {"wavelength_nm": 410, "reflectance_percent": 40}, "interband_ε2": {"0.5 eV": 54, "0.75 eV": 34, "1 eV": 24, "1.25 eV": 22, "1.5 eV": 23, "2 eV": 23, "3 eV": 11, "5 eV": 11}, "colour_CIELAB": {"L*": 78, "a*": -2, "b*": 7, "C*": 7}, "sunlight_absorbed_by_an_opaque_piece_percent": 44, "daylight_through_a_10_nm_film_percent": 22, "width_of_hyperbolic_range_eV": null, "absorption_of_a_small_sphere_in_water_um2_per_um3": {"400 to 700 nm": 15, "700 to 1350 nm": 5.9}, "mean_interband_ε2_from_800_to_2500_nm": 28}, "structure": {"cell": {"a": 6.424}, "sites": [["Hf", "8c", 0.25, 0.25, 0.25], ["Fe", "4a", 0, 0, 0], ["Rh", "4b", 0.5, 0.5, 0.5]], "relaxed_in": "r²SCAN", "starting_structure": "a calculated one from the Materials Project"}, "ground_state": {"method": "r²SCAN", "program": "dft", "energy_above_hull_meV_per_atom": 44, "magnetic_order": "antiferromagnetic", "kind_of_order_is_decided_in_this_method": false}, "notes_on_the_results": {"notes": ["The mean ε₁ first rises through zero at 1.26 eV, but with an ε₂ of 23 that is too damped to count as a plasmon. The lowest zero that is sharp, or has little loss, is the plasmon at 13.20 eV.", "Up to 8 eV, the mean ε₂ of the transitions between bands has a local peak of 16 at 3.8 eV. It is already over 1 at 0.3 eV, the lowest energy that is looked at, so no onset is given. A clear window, in which it stays under 1 just above the plasmon, is looked for only where the plasmon lies under 5 eV.", "At 633 nm, depending on the polarisation, the reflectance runs from 51 to 54%, a contrast of 3 points.", "Between 0.5 and 5 eV, a small sphere of it in water absorbs with its most prominent peak at 4.48 eV, where its cross-section for each volume is 44 μm² per μm³ and ε is −0.20 + 9.6i for the polarisation that absorbs most. The sphere's plasmon needs ε₁ near −3.5 and a small ε₂.", "From 4.97 eV to 5.13 eV, ε₁ is negative for one polarisation and positive for another, and that is the widest of several such stretches. But to count as hyperbolic it has to be larger in size than ε₂ in both, and no such range is 0.05 eV wide. Within that stretch it comes nearest at 5.08 eV, where ε is −0.27 + 11i at 34° from a and 0.26 + 11i along c.", "The order of its spins splits polarisations that the structure makes alike, so its contrast between polarisations and any hyperbolic range may owe something to that order, and aren't given as values.", "The remaining notes are on the crystal's structure and ground state.", "Another structure of this formula, one from Alexandria in space group P4/mmm, lies 29 meV per atom below the crystal.", "The magnetic order is undecided, since the lowest states are too close to rank with confidence.", "In its magnetic order, a distortion strains the crystal by up to 0.2%, which is averaged out in the structure that is given."]}, "run_times": {"this_property": ["r²SCAN single point with independent-particle optics (8 atoms, 1,728 k-points, 167 bands, k·p interpolation between the k-points, spin-polarised): 2.7 min on 16 vCPUs (AMD EPYC)."]}}